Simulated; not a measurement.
{"formula": "SrAl2", "space_group": "Imma", "property": "Seebeck coefficient against doping and temperature", "of": {"carriers": "electrons"}, "method": {"name": "Boltzmann equation at a constant relaxation time, on r²SCAN's bands with spin–orbit coupling", "program": "Our DFT code and BoltzTraP2 26.3.1", "known_error": "In our tests on six undoped semimetals at 300 K, it had the wrong sign in four, and missed the measured coefficients by 9 to 177 μV/K. In later tests with our DFT code on ScAs and WSi₂, whose bands overlap by over 1 eV, it had the right signs, and missed their small coefficients by up to 7 μV/K. Our only test on a doped crystal whose bands overlap by over 0.1 eV in r²SCAN was Cu₃SbSe₄, which is really a semiconductor, and there it missed measured coefficients by up to 340 μV/K."}, "notes": ["Each mass is that of one parabolic band with as many electrons and the same conductivity or Seebeck coefficient. Those are of the electrons alone, and count the undoped crystal's own among them.", "The values without an axis are for grains of all orientations side by side.", "While one sign of carrier conducts, the coefficient depends on how the relaxation time changes with energy, and not on its length. The second set of values has scattering in proportion to the density of states, which in doped crystals missed measurements by more, nearly always falling short, and sometimes had the wrong sign. Among undoped semimetals it had the measured sign in CoSi, NbP, NbAs, TaAs and ScAs, but on r²SCAN's bands not in Fe₂VAl.", "Doping only moves the Fermi level in the static crystal's bands, which is crude at 10²¹ per cm³. Phonon drag and polarons are left out, and whether the crystal can be so doped or so heated isn't calculated."], "caution": "Some of these results are doubtful; see the notes after them.", "structure": {"cell": {"a": 4.805, "b": 7.934, "c": 7.906}, "sites": [["Sr", "4e", 0, 0.25, 0.0509], ["Al", "8h", 0, 0.0691, 0.6609]], "relaxed_in": "r²SCAN", "starting_structure": "a calculated one from the Materials Project"}, "values": {"seebeck_coefficient_microvolt_per_K": null}, "ground_state": {"method": "r²SCAN", "program": "our DFT code", "energy_above_hull_meV_per_atom": 0, "magnetic_order": "none"}, "notes_on_the_results": {"notes": ["The interpolation puts a band edge 66 meV beyond every calculated level, which is more than our check allows. So the figures are only a guide, and aren't counted as this crystal's values.", "The undoped crystal's own electrons and holes change the coefficient by 10 μV/K or more up to 10²¹ per cm³ at 300 K, up to 10²¹ at 600 K and up to 10²¹ at 900 K, and the second set's often at heavier doping and lower temperature too. Those values hang on the overlap, and on giving electrons and holes the same relaxation time. r²SCAN can close a real gap.", "The bands have an overlap of 0.94 eV, against an overlap of 0.94 eV without spin–orbit coupling. A narrow gap or an overlap can change much with the method, and these results with it.", "Within 0.3 eV of their bottom, the conduction bands have minima at a point near k = (0, 0.48, 0.31) (4 valleys). Here k is in the reciprocal axes of the conventional cell. Valleys with a barrier of under 15 meV between them count as one.", "BoltzTraP2 interpolated the bands from 813 k-points that symmetry leaves distinct, and misses further points in and around the overlap by about 6 meV.", "If the real crystal has a gap, even HSE06 may leave it too narrow or closed, since the structure was relaxed without one, which can move the bonds that set it.", "The undoped values hang on the overlap, and the coefficient above all on the assumption that electrons and holes have the same relaxation time. At 300, 600 and 900 K the two sets disagree even in its sign, so the bands alone don't settle it.", "The highest power factor is sought among the dopings of 10¹⁷ to 10²¹ per cm³ that give the coefficient the carriers' own sign, and leave the Fermi level within 0.5 eV of the overlap. At 300, 600 and 900 K it is still rising at one of those limits. At 300, 600 and 900 K its coefficient is under 100 μV/K in size, so the carriers' own conduction of heat would leave a poor thermoelectric.", "The remaining notes are on the crystal's structure and ground state.", "Only estimates put some other structures of this formula higher, so one may still be lower. They rest partly on a stored DFT result in VASP's r²SCAN, shifted by a fit to the scale of our DFT code's r²SCAN, and partly on a structure that a learned potential relaxed, and DFT didn't."]}, "run_times": {"this_property": ["Our DFT code, r²SCAN+SOC single point with band energies, 4 runs (6 atoms, 360 k-points): from 10 s (bands at 51 k-points) to 21 s (bands at 258 k-points) on 16 vCPUs (AMD EPYC), summing to 70 s.", "BoltzTraP2, band interpolation and Boltzmann transport (6 atoms, 8 bands, 813 irreducible k-points): 29 s on 4 vCPUs (AMD EPYC).", "BoltzTraP2, band interpolation and search for valleys (6 atoms, 8 bands, 813 irreducible k-points): 20 s on 4 vCPUs (Intel Xeon).", "Together these used 22 vCPU-minutes."]}}